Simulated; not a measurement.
{"formula": "Sr2AgBi", "space_group": "P4/mmm", "property": "plasma frequency and Fermi velocity", "method": {"name": "r²SCAN+rVV10", "program": "The DFT code and BoltzTraP2 26.3.1", "known_error": "In our tests on 28 metals, its plasma frequencies missed the measured ones by 13% in the median and were mostly too high, most of all in the magnets Fe and FeSn, at 1.7 and 2.6 times the measured."}, "notes": ["BoltzTraP2 interpolated the bands from 165 irreducible k-points. The sums over the Fermi surface are at 300 K, without spin–orbit coupling. The plasma frequency is Drude's, unscreened. All electrons are taken to have one mean free path λ, which isn't calculated. Correlations that make electrons heavier are left out."], "values": {"plasma_frequency_eV": 3.04, "rms_fermi_velocity_1e5_m_per_s": 6.21, "resistivity_times_mean_free_path_1e-16_ohm_m2": 35.9, "lowest_plasma_frequency_eV": 2.13, "highest_plasma_frequency_eV": 4.31, "resistivity_times_mean_free_path_along_best_axis_1e-16_ohm_m2": 19.4, "resistivity_times_mean_free_path_along_worst_axis_1e-16_ohm_m2": 62.3}, "structure": {"cell": {"a": 5.518, "c": 4.166}, "sites": [["Sr", "2e", 0, 0.5, 0.5], ["Ag", "1a", 0, 0, 0], ["Bi", "1c", 0.5, 0.5, 0]], "relaxed_in": "r²SCAN+rVV10", "starting_structure": "a calculated one from the Alexandria database"}, "ground_state": {"method": "r²SCAN+rVV10", "program": "dft", "energy_above_hull_meV_per_atom": 137, "magnetic_order": "none"}, "notes_on_the_results": {"notes": ["The plasma frequency is 2.13 eV in the ab plane and 4.31 along c, with a root mean square of 3.04. On their own k-mesh, these sums have 0.29 states per eV and atom at the Fermi level.", "The resistivity times λ is 62.3 × 10⁻¹⁶ Ω m² in the ab plane and 19.4 along c, with a harmonic mean of 35.9.", "The remaining notes are on the crystal's structure and ground state.", "Another structure of this formula, one built by analogy with a form of Sr₂AuBi, in space group Fm-3m, lies 59 meV per atom below the crystal."]}, "run_times": {"this_property": ["r²SCAN+rVV10 single point with band energies, 2 runs (4 atoms, 350 k-points): 14 s (bands at 70 k-points) and 15 s (bands at 165 k-points) on 4 vCPUs (Intel Xeon).", "r²SCAN+rVV10 single point with band energies (4 atoms, 350 k-points, bands at 320 k-points): 9 s on 16 vCPUs (Intel Xeon).", "BoltzTraP2, band interpolation and Boltzmann transport, 2 runs (4 atoms, 2 bands): 4 s (70 irreducible k-points) and 5 s (165 irreducible k-points) on 4 vCPUs (AMD EPYC).", "Together these used 4.9 vCPU-minutes."]}}